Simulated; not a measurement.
{"formula": "C14H10O2N2Cl2", "space_group": "P-1", "property": "relaxed structure and formation energy", "method": {"name": "r²SCAN+rVV10", "program": "dft", "known_error": "On molecular and organic crystals with hydrogen in our tests, none with a Hubbard U, it put 14 formation energies 0.1 eV per atom below their measured enthalpies, and made volumes 5% too small, on average. Its competing phases and elements may have used any of our builds. Put on one zero, their energies agreed within 0.13 meV per atom in nine of ten, but about one magnetic run in fifty ended in another state."}, "notes": ["The hull is built from a list of measured and predicted phases of these elements, in the same method. Most of those were relaxed by a learned potential and then loosely by DFT, which in a few left the potential's cell as it was.", "The formation energy leaves out zero-point energy, which matters with so much hydrogen, and in our tests those of compounds rich in N–H bonds lay 0.06 to 0.19 eV per atom below their measured enthalpies.", "The cohesive energy is relative to free atoms, and not to free molecules.", "An organic compound can lie far above the hull and still keep, since its bonds change only over high barriers.", "A label such as C1 counts that element's sites, in the structure's order.", "The formation energy is relative to graphite, H₂ molecules, O₂ molecules, N₂ molecules and Cl₂ molecules.", "Our list of phases has no other structure of this formula, so none was compared.", "In a crystal of molecules, the gap in r²SCAN+rVV10 was typically 35 to 45% narrower than by G₀W₀ in our tests."], "structure": {"cell": {"a": 4.79, "b": 5.787, "c": 11.512, "alpha": 91.98, "beta": 84.92, "gamma": 90.97}, "sites": [["C", "2i", 0.064, 0.2986, 0.3336], ["C", "2i", 0.0783, 0.3479, 0.8093], ["C", "2i", 0.1329, 0.4955, 0.1533], ["C", "2i", 0.1452, 0.5474, 0.6268], ["C", "2i", 0.1679, 0.1749, 0.8902], ["C", "2i", 0.2065, 0.3211, 0.224], ["C", "2i", 0.2129, 0.3708, 0.6972], ["H", "2i", 0.1157, 0.1616, 0.3897], ["H", "2i", 0.2471, 0.9102, 0.0483], ["H", "2i", 0.2395, 0.5115, 0.0669], ["H", "2i", 0.2541, 0.5623, 0.5409], ["H", "2i", 0.3721, 0.2026, 0.1937], ["O", "2i", 0.4163, 0.1275, 0.8972], ["N", "2i", 0.0371, 0.9219, 0.0392], ["Cl", "2i", 0.4583, 0.1726, 0.6376]], "relaxed_in": "r²SCAN+rVV10", "before_relaxation": {"source": "a measured one from the Crystallography Open Database", "space_group": "P-1", "cell": {"a": 4.812, "b": 6.152, "c": 11.728, "alpha": 88.79, "beta": 81.76, "gamma": 88.04}, "sites": [["C", "2i", 0.068, 0.3095, 0.3286], ["C", "2i", 0.0757, 0.3502, 0.8137], ["C", "2i", 0.133, 0.4973, 0.1466], ["C", "2i", 0.1354, 0.5402, 0.6303], ["C", "2i", 0.1693, 0.1792, 0.8939], ["C", "2i", 0.2074, 0.3277, 0.2166], ["C", "2i", 0.2067, 0.3703, 0.7004], ["H", "2i", 0.1135, 0.1942, 0.3758], ["H", "2i", 0.201, 0.915, 0.0488], ["H", "2i", 0.2247, 0.5093, 0.0715], ["H", "2i", 0.226, 0.5524, 0.555], ["H", "2i", 0.3487, 0.2273, 0.1892], ["O", "2i", 0.4151, 0.14, 0.9021], ["N", "2i", 0.0365, 0.9225, 0.0395], ["Cl", "2i", 0.4544, 0.1776, 0.6406]]}}, "values": {"formation_energy_eV_per_atom": -0.145, "energy_above_hull_meV_per_atom": 313, "cohesive_energy_eV_per_atom": 5.12, "band_gap_eV": 3.12, "gap_is_direct": false, "least_direct_gap_eV": 3.3, "density_g_per_cm3": 1.62, "volume_Å3_per_atom": 10.59, "magnetic_order": "none", "dimensions_of_bonding": 0, "is_polar": false, "nearest_neighbours_Å": {"H–N": 1.02, "C–H": 1.08, "C–O": 1.24, "C–C": 1.39, "C–Cl": 1.74}, "neighbours": {"C1, C3, C4 and C6": "1 H at 1.08 Å and 2 C at 1.39 to 1.40 Å (C–C–C 119 to 121°)", "C2": "3 C (2 at 1.40 and 1 at 1.48 Å)", "C5": "1 O at 1.24 Å, 1 N at 1.35 Å and 1 C at 1.48 Å", "C7": "2 C at 1.39 and 1.40 Å (121° apart) and 1 Cl at 1.74 Å", "H1, H3, H4 and H5": "1 C at 1.08 Å", "H2": "1 N at 1.02 Å, facing 1 O at 1.80 Å (N–H···O 165°)", "O": "1 C at 1.24 Å", "N": "1 H at 1.02 Å, 1 C at 1.35 Å and 1 N at 1.37 Å (C–N–N 118°)", "Cl": "1 C at 1.74 Å"}, "lowest_mixture_of_other_formulas": [{"formula": "C", "share_of_atoms": 0.45}, {"formula": "NH4Cl", "space_group": "P-43m", "share_of_atoms": 0.4, "formation_energy_eV_per_atom": -0.706, "structure_is_from": "the Materials Project"}, {"formula": "H2O", "space_group": "R-3", "share_of_atoms": 0.1, "formation_energy_eV_per_atom": -1.067, "structure_is_from": "the Materials Project"}, {"formula": "CO2", "space_group": "Pa-3", "share_of_atoms": 0.05, "formation_energy_eV_per_atom": -1.384, "structure_is_from": "the Materials Project"}], "energy_above_that_mixture_meV_per_atom": 313}, "measured": ["Measured at an unlisted temperature: a = 4.812 Å, b = 6.152 Å, c = 11.728 Å, α = 88.79°, β = 81.76° and γ = 88.04° (Zhu et al., Crystal Growth & Design, 2007; COD 4511352). The relaxed volume is 7.5% smaller. In the measured cell, the relaxed fractional coordinates put every atom but H within 0.10 Å of its measured place, and every H within 0.26 Å. A measured place of H is often rough, above all where it was found with X-rays, which hardly see H and put it too near the atom that it is bonded to.", "Measured: volume 11.45 Å³/atom (293 K, diffraction)."], "notes_on_the_results": {"notes": ["DFT reaches this structure both by itself and after a learned potential has taken the relaxation's first steps. No distortion of lower symmetry was looked for, except any that an order of spins or orbitals brings, so the crystal may be unstable against one.", "Its volume ends 7% smaller than in the measured structure from which it began. The calculation leaves out thermal and zero-point expansion.", "The strongest bonds, judged by their lengths, form separate C₁₄H₁₀O₂N₂Cl₂ groups, and the shortest contact between those is H–O at 1.80 Å. Between atoms other than H it is O–N at 2.80 Å.", "No moments survive from a start with parallel spins.", "The band gap is indirect, from the zone-boundary point k = (0, 0, 0.5) to the zone-boundary point k = (0, 0.5, −0.5). The least direct gap lies at a point near k = (−0.02, 0.3, 0.35). Here k is in the reciprocal axes of the conventional cell."]}, "run_times": {"relaxation_and_ground_state": ["The learned potential PET-MAD, first guess at the structure, which DFT may not use (30 atoms): 19 s on 4 vCPUs (AMD EPYC).", "r²SCAN+rVV10 single point, 2 runs (30 atoms, 30 k-points, spin-polarised): 6 to 9 s each on 16 vCPUs (AMD EPYC).", "r²SCAN+rVV10 relaxation, 5 runs (30 atoms): from 6 s (32 k-points, 2 steps) to 18 s (30 k-points, 13 steps) on 16 vCPUs (AMD EPYC), summing to 60 s.", "r²SCAN+rVV10 single point with band energies, 3 runs (30 atoms, 32 k-points): from 6 s (bands at 15 k-points) to 16 s (bands at 133 k-points) on 16 vCPUs (AMD EPYC), summing to 30 s.", "Together these used 29 vCPU-minutes."]}}